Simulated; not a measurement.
{"material": "amorphous Ga₇₆Zn₂₄ oxide", "nominal_atomic_percent": {"Ga": 31.93, "O": 57.98, "Zn": 10.08}, "how_its_cells_were_made": "The learned potential PET-MAD-S 1.6 cooled 6 melts of about 100 atoms (starting temperature 2900 to 3300 K) at 64 to 74 K/ps, with its pressure corrected to DFT's, to 45% of their starting temperature, and then to 300 K in a few ps. VASP, in r²SCAN+rVV10 without spin, then relaxed each glass's atoms and volume at 0 K. Springs kept the hot anions from pairing. So fast a quench leaves more disorder than a real glass has, and the composition may really crystallise or unmix.", "cell": "Number 1 of 6. One cell's values scatter about the glass's.", "atoms_in_the_cell": {"Ga": 32, "O": 58, "Zn": 10}, "structure": {"method": "A learned potential's quench, last relaxed in r²SCAN+rVV10 by our DFT code.", "cubic_cell_side_angstrom": 10.681, "positions_angstrom": {"Ga": [[7.82, 6.99, 10.13], [7.05, 3.63, 5.38], [1.47, 7.53, 9.72], [9.44, 8.36, 4.64], [9.58, 0.32, 3.04], [1.18, 10.27, 5.41], [7.17, 1.16, 7.39], [9.76, 4.64, 0.49], [5.98, 4.58, 0.02], [4.36, 6.58, 2.22], [4.91, 2.96, 8.12], [9.92, 6.46, 7.59], [4.05, 10.16, 2.13], [10.41, 4.39, 5.73], [2.09, 2.68, 7.21], [2.5, 5.58, 6.82], [5.78, 9.23, 7.47], [5.64, 8.77, 0.09], [7.13, 5.07, 7.83], [6.18, 8.64, 4.17], [1.51, 4.94, 2.87], [1.8, 8.01, 3.6], [2.06, 1.7, 3.32], [7.74, 2.2, 1.32], [9.1, 3.36, 8.68], [1.03, 9.81, 1.19], [5.13, 6.43, 5.59], [2.37, 1.87, 10.25], [5.64, 1.33, 10.35], [0.93, 10.49, 8.77], [8.72, 10.15, 10.62], [4.49, 6.56, 9.11]], "O": [[2.6, 6.48, 2.96], [5.11, 10.51, 0.55], [0.7, 2.85, 6.06], [3.86, 2.55, 6.59], [6.33, 0.77, 5.79], [9.93, 9.82, 9.32], [6.66, 5.42, 5.98], [0.9, 8.11, 0.65], [1.68, 1.53, 8.54], [1.69, 0.18, 10.58], [2.01, 8.63, 5.32], [5.28, 4.78, 8.78], [0.22, 10.63, 6.95], [7.42, 9.99, 7.81], [5.8, 1.32, 8.55], [6.07, 6.46, 10.52], [9.56, 7.9, 6.41], [10.46, 3.63, 9.82], [8.86, 6.25, 0.72], [7.52, 8.74, 0.06], [7.71, 0.99, 10.63], [2.9, 6.37, 10.01], [2.21, 9.6, 2.63], [5.85, 3.04, 4.12], [9.21, 4.68, 7.25], [10.67, 7.69, 3.44], [4.1, 2.42, 9.84], [4.18, 10.05, 7.12], [7.92, 8.8, 3.77], [5.2, 8.33, 9.03], [0.62, 5.34, 1.31], [0.74, 5.87, 6.39], [5.33, 6.99, 3.76], [3.44, 1.28, 2.16], [2.62, 3.51, 3.39], [8.85, 3.56, 1.66], [0.01, 4.74, 3.94], [2.44, 0.84, 4.94], [8.83, 3.1, 5.1], [0.24, 1.65, 3.03], [2.4, 4.26, 8.1], [5.87, 8.13, 5.97], [5.22, 10.14, 3.59], [6.68, 3.21, 7.17], [9.88, 10.16, 1.45], [10.15, 10.18, 4.56], [3.67, 5.27, 5.4], [6.07, 2.82, 0.82], [7.98, 1.21, 2.88], [7.69, 4.24, 9.59], [0.16, 6.4, 9.15], [2.09, 3.3, 0.62], [1.78, 8.87, 8.52], [4.7, 4.95, 1.44], [8.01, 6.72, 8.33], [3.79, 6.84, 7.33], [8.88, 1.75, 7.85], [4.49, 8.27, 1.46]], "Zn": [[4.11, 3.56, 4.72], [10.3, 7.08, 1.66], [9.95, 1.58, 6.26], [3.83, 3.22, 1.59], [9.71, 3.2, 3.32], [2.98, 8.61, 7.05], [1.69, 4.7, 9.98], [4.32, 0.7, 5.81], [6.36, 1.09, 3.92], [9.21, 9.41, 7.55]]}}, "density": {"method": "The volume that VASP's r²SCAN+rVV10 gave after the learned potential's quench.", "known_error": "It was 4% from the measured density (root mean square) in 45 oxide glasses and dense films.", "g_per_cm3": 5.2}, "thermal_conductivity": {"method": "Calculated by the harmonic theory of Allen and Feldman, in r²SCAN+rVV10 without spin, by our plane-wave PAW DFT code. That relaxed the cell's atoms again at its volume, to 0.003 eV/Å, and found its force constants by perturbation theory, at 500 eV and Γ. They were interpolated to 4×4×4 wavevectors, with the long-ranged forces of the Born charges. A mode's diffusivity sums its couplings to the others by the heat flux, and we gave that sum's delta function a Gaussian's standard deviation of 1 meV, which is four spacings of the lower half of the modes. The modes have Bose–Einstein statistics, and the structure is frozen at every temperature. Anharmonicity, the long free paths of sound waves, any electrons' heat and a film's interfaces are left out.", "known_error": "It usually reads low, and it failed its check on films. For about 55 bulk oxide glasses at room temperature, it gave a median 0.8 of the measured value, and 0.65 to 1.1 for eight in ten. About a quarter of those were measured as diffusivities, which we multiplied by our own heat capacities. For 19 oxide and nitride films the median was 0.8 too, but that range was 0.5 to 1.6, and it predicted the changes between one laboratory's films no better than assuming none. In–Zn and In–Ga–Zn oxides read 0.45 to 0.75, and no oxide of Hf or Zr could be checked. Other temperatures are nearly unchecked, and the cold values can be much lower still, as Si₃N₄'s was at 100 K.", "at_300_k_w_per_m_k": 0.818, "along_x_y_and_z_at_300_k_w_per_m_k": [0.805, 0.885, 0.762], "by_temperature_w_per_m_k": {"100 K": 0.478, "150 K": 0.62, "200 K": 0.711, "250 K": 0.774, "300 K": 0.818, "400 K": 0.872, "500 K": 0.902, "600 K": 0.921}}, "dielectric_response": {"method": "Perturbation theory in r²SCAN+rVV10 by our DFT code, on a shifted 2×2×2 mesh, with the ions' part from the harmonic modes at Γ. One soft mode can dominate that part in a cell.", "known_error": "These weren't themselves checked against measurements. In 356 oxide cells both constants were a median 2% above those of a method in VASP, whose static constant erred by about 25% against measured oxides. That one was 1.6 to 1.8 times too high for five of nine films with much La or Zr, and only 0.4 to 0.6 of the four highest measured constants, those of Nb₂O₅, SrTa₂O₆, LaLuO₃ and a bismuth borate.", "electronic_dielectric_constant": 3.62, "static_dielectric_constant": 10.9, "mean_born_charges_e": {"Ga": 2.9, "O": -1.97, "Zn": 2.13}}, "run_times": ["r²SCAN+rVV10 relaxation, perturbation theory with a field and Allen–Feldman sums in our DFT code (100 atoms): 582 s on 16 vCPUs (AMD EPYC)."]}